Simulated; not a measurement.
{"formula": "K4B10O15(OH)4", "space_group": "C2/c", "property": "point defect", "of": {"defect": "O vacancy", "site": ["O", "8f", 0.019, 0.2063, 0.6299]}, "method": {"name": "r²SCAN supercell at one k-point, searched from several starting structures in PBEsol, corrected for its size, and set against HSE06's band edges", "program": "VASP 6.6.1, with our DFT code for the band edges and the permittivity, and pydefect 0.10.1 for the correction", "known_error": "Seven anion vacancies' levels were 0.6 eV from measured ones on average; formation energies were 0.5 eV off for Schottky and Frenkel pairs, nearly all in halides, and a like calculation of neutral oxygen vacancies was 0.8 eV off."}, "notes": ["The remaining notes are on the crystal's structure and ground state.", "The gap in r²SCAN is typically 20 to 30% too narrow, by our tests."], "caution": "Some of these results are doubtful; see the notes after them.", "values": {"host_band_gap_eV": 7.01, "stable_charges": [2, 0], "further_charges_may_be_stable": true, "transition_levels": [{"charges": "+2/0", "above_valence_band_eV": 3.82, "below_conduction_band_eV": 3.19}], "formation_energy_with_fermi_level_at_valence_band_top_eV": {"+2": -3.58, "+1": 1.06, "0": 4.07}, "formation_energy_with_fermi_level_in_mid_gap_eV": 3.43, "growth_for_these_energies": {"favours_the_defect": "most", "chemical_potentials_from_elements_at_0_K_eV": {"O": -2.0}, "in_equilibrium_with": ["H₂ gas at 1000 K and 1 bar", "solid K₂B₄O₇ from the Materials Project", "solid K₅B₁₉O₃₁ from the Materials Project"]}, "opposite_growth": {"chemical_potentials_from_elements_at_0_K_eV": {"O": -1.1}, "in_equilibrium_with": ["O₂ gas at 1000 K and 1 bar"], "adds_to_formation_energy_eV": 0.9}}, "structure": {"cell": {"a": 18.021, "b": 6.852, "c": 13.239, "beta": 95.19}, "sites": [["K", "8f", 0.0611, 0.1333, 0.4326], ["K", "8f", 0.2162, 0.3907, 0.347], ["H", "8f", 0.0625, 0.3428, 0.2239], ["H", "8f", 0.1684, 0.0912, 0.8451], ["B", "8f", 0.036, 0.34, 0.83], ["B", "8f", 0.0828, 0.1569, 0.6879], ["B", "8f", 0.109, 0.3909, 0.9977], ["B", "8f", 0.1303, 0.1645, 0.1453], ["B", "8f", 0.2259, 0.4038, 0.0993], ["O", "4e", 0, 0.5392, 0.25], ["O", "8f", 0.019, 0.2063, 0.6299], ["O", "8f", 0.0731, 0.4598, 0.9104], ["O", "8f", 0.0887, 0.2327, 0.0495], ["O", "8f", 0.0939, 0.2267, 0.233], ["O", "8f", 0.0957, 0.2191, 0.7866], ["O", "8f", 0.136, 0.0474, 0.6455], ["O", "8f", 0.1739, 0.4949, 0.0317], ["O", "8f", 0.2049, 0.0123, 0.8883], ["O", "8f", 0.2089, 0.2414, 0.1503]], "relaxed_in": "r²SCAN", "starting_structure": "a measured one from the Crystallography Open Database"}, "ground_state": {"method": "r²SCAN", "program": "our DFT code", "energy_above_hull_meV_per_atom": 0, "magnetic_order": "none"}, "notes_on_the_results": {"notes": ["Charges from +2 to 0 were calculated, in a supercell of 148 atoms whose images lie 9.6 Å apart. There, at one mean-value k-point, away from Γ, VASP relaxed ten defect structures with PBEsol, and then, with r²SCAN, the best at each charge that the defect held. A relaxation stops, often at its first step in the second functional, once it is predicted to gain under 4 meV more in the first or 8 meV in the second, and that gain is counted. One that runs out of steps may have up to 50 meV left. The size correction (after Kumagai and Oba) uses a static permittivity of 4.8 to 5.6 by axis. Of two sites it is on the one that is lowest at a charge of +2, by 1.16 eV in PBEsol. Its other charges were started only there, and on another site its levels may differ. Of the ten sites that O has, only three were calculated.", "Aligned by the mean electrostatic potential, HSE06's valence-band top lies 0.85 eV below r²SCAN's, and its conduction-band bottom 0.30 eV above r²SCAN's, whose gap is 5.85 eV with the supercell's settings. Unless it is said below, a deep level stays put while those edges move, so its depth changes by that edge's shift.", "The level (+2/0) takes more than one electron at once (negative U), and there the charge +1 lies 0.82 eV higher.", "At a charge of +2, one B atom nearby moves 1.1 Å away from the site, and then has 3 O at 1.34 to 1.41 Å. At a charge of 0, its 2 nearest B (at first 1.37 to 1.48 Å away) move about 0.25 Å inwards.", "It didn't settle on every site, so a lower one may have been missed. No run was made at a negative charge, since the search stops where PBEsol shows no level of the defect's own for more electrons, so such a state isn't ruled out.", "H₂ and O₂ are taken as no richer than at 1000 K and 1 bar, and all else is at 0 K. With the Fermi level less than 1.79 eV above the valence-band top its energy is below zero, so it would form until it had pushed the Fermi level back.", "Only the nearest neighbours are listed, so longer bonds may be left out. HSE06 often makes so wide a gap too narrow, by a few tenths of an eV or, in the widest, by over 2 eV, so levels may lie further from one edge or both than is given, and one just inside the true gap may be missed. The edges' error also passes into the formation energies of charged states, and of those with a shallow or localised carrier."]}, "run_times": {"this_property": ["Our DFT code, r²SCAN single point (74 atoms, 15 k-points): 25 s on 16 vCPUs (Intel Xeon).", "Our DFT code, HSE06 single point with band energies (74 atoms, 9 k-points, bands at 1 k-point): 3.9 min on 32 vCPUs (Intel Xeon).", "Our DFT code, r²SCAN single point with band energies (74 atoms, 30 k-points, bands at 4 k-points): 21 s on 16 vCPUs (Intel Xeon).", "Our DFT code, r²SCAN DFPT Γ-point phonons, permittivity and Born charges with their ground state (74 atoms, 15 k-points, further k-points of its own for the field's response): 6.8 min on 16 vCPUs (Intel Xeon).", "pydefect, finite-size charge corrections, 7 runs: 3 to 4 s each on 4 vCPUs (AMD EPYC), summing to 25 s.", "Its runs, timed or not, include those on the perfect crystal, and any on an element, but not those behind its hull of competing phases."]}}